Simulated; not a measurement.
{"formula": "Y2Pt2Sn", "space_group": "Cmmm", "property": "optical response and colour of a metal", "method": {"name": "r²SCAN", "program": "dft", "known_error": "In our tests on 21 metals, its reflectance near 633 nm missed the measured one by 4 percentage points in the median, but by 19 to 28 in copper, TiN and AuAl₂, and in an earlier test by 38 in VN."}, "notes": ["The spectrum is that of independent particles, without local fields or spin–orbit coupling. The free electrons' damping isn't calculated, but taken as 0.1 eV. The transitions between bands are smeared by 0.1 eV, and their lifetimes, which would smooth peaks and dips, are left out.", "A reflectance is a flat surface's at normal incidence, and the colour is that of its mirror reflection in daylight. They and ε are means over polarisations. The film is free-standing and has that mean ε, and the sunlight is AM1.5G. The sphere is far smaller than the wavelength, and a value for a range is a mean over photon energy. The dip is the lowest clear local minimum from 390 to 750 nm, and its place is only rough.", "The lowest plasmon is taken as the first energy at which ε₁ rises through zero with an ε₂ under 2, or under 5 if that zero is sharp. The strongest peak of energy loss can lie far higher. Over 8 eV ε₁ often grazes zero, so the plasmon can be many eV wide, and another zero could have counted. Its energy hasn't been tested against measurement."], "structure": {"cell": {"a": 4.275, "b": 14.495, "c": 3.634}, "sites": [["Y", "4i", 0, 0.1354, 0], ["Pt", "4j", 0, 0.3115, 0.5], ["Sn", "2c", 0.5, 0, 0.5]], "relaxed_in": "r²SCAN", "starting_structure": "a calculated one from the Alexandria database"}, "values": {"unscreened_plasma_energy_of_free_electrons_eV": 4.73, "least_unscreened_plasma_energy_over_polarisations_eV": 3.69, "polarisation_of_plasmon_and_onset": "along a", "lowest_plasmon_eV": 13.48, "interband_onset_eV": null, "reflectance_percent": {"450 nm": 47, "550 nm": 52, "633 nm": 46, "650 nm": 45}, "permittivity_at_633_nm": {"ε1": 5.6, "ε2": 16}, "dip_in_reflectance": {"wavelength_nm": 660, "reflectance_percent": 45}, "interband_ε2": {"0.5 eV": 36, "0.75 eV": 24, "1 eV": 25, "1.25 eV": 19, "1.5 eV": 15, "2 eV": 17, "3 eV": 13, "5 eV": 9.5}, "colour_CIELAB": {"L*": 76, "a*": -3, "b*": 3, "C*": 5}, "sunlight_absorbed_by_an_opaque_piece_percent": 45, "daylight_through_a_10_nm_film_percent": 25, "width_of_hyperbolic_range_eV": 0.0, "absorption_of_a_small_sphere_in_water_um2_per_um3": {"400 to 700 nm": 16, "700 to 1350 nm": 7.5}, "mean_interband_ε2_from_800_to_2500_nm": 23}, "ground_state": {"method": "r²SCAN", "program": "dft", "energy_above_hull_meV_per_atom": 72, "magnetic_order": "none"}, "notes_on_the_results": {"notes": ["The free electrons' plasma energy is 4.73 eV (5.2 along a, 3.7 along b and 5.1 along c). The plasmon is given for light polarised along a, where the crystal conducts best. That polarisation's ε₁ first rises through zero at 1.82 eV, but with an ε₂ of 12 that is too damped to count as a plasmon. The lowest zero that is sharp, or has little loss, is the plasmon at 13.48 eV.", "Up to 8 eV, the mean ε₂ of the transitions between bands has a local peak of 20 at 2.1 eV. For light polarised along a, the ε₂ of the transitions between bands is already over 1 at 0.3 eV, the lowest energy that is looked at, so no onset is given. A clear window, in which it stays under 1 just above the plasmon, is looked for only where the plasmon lies under 5 eV.", "At 633 nm, depending on the polarisation, it reflects 45% along a, 44% along b and 50% along c, a contrast of 5 points by the unrounded values.", "The absorption of a small sphere of it in water has no strong, clear peak between 0.5 and 5 eV, but rises to 53 μm² per μm³ by 5 eV. The sphere's plasmon needs ε₁ near −3.5 and a small ε₂.", "From 2.14 eV to 3.74 eV, ε₁ is negative for one polarisation and positive for another, and that is the widest of several such stretches. But to count as hyperbolic it has to be larger in size than ε₂ in both, and no such range is 0.05 eV wide. Within that stretch it comes nearest at 2.57 eV, where ε is 1.4 + 9.9i along a, 6.8 + 12i along b and −8.2 + 15i along c."]}, "run_times": {"this_property": ["r²SCAN single point with independent-particle optics (5 atoms, 480 k-points, 120-point k-mesh for the optics, 90 bands, k·p interpolation between the k-points): 36 s on 4 vCPUs (Intel Xeon)."]}}